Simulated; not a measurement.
{"formula": "Ba4SrAl5Sn", "space_group": "P-6m2", "property": "electric field gradients and quadrupole couplings", "method": {"name": "r²SCAN", "program": "dft", "known_error": "In our tests on 74 crystals, 83 quadrupole couplings of various elements lay typically 10% from the measured ones, and within 25% four times in five, though small ones can be far off."}, "notes": ["The gradients are for atoms at rest. Vzz is the tensor's principal value of largest size. A coupling is the size of eQVzz/h, for the isotope's tabulated quadrupole moment Q (Stone, IAEA, INDC(NDS)-0833, 2021). A site's number counts its element's sites in the structure's order.", "Spin–orbit coupling is left out, which can move the gradients at and beside Sn. In our tests it moved some heavy elements' by next to nothing, and Bi's in Bi₂Se₃ by over half."], "caution": "Some of these results are doubtful; see the notes after them.", "structure": {"cell": {"a": 6.004, "c": 11.145}, "sites": [["Ba", "2g", 0, 0, 0.3265], ["Ba", "2h", "1/3", "2/3", 0.1987], ["Sr", "1e", "2/3", "1/3", 0], ["Al", "2i", "2/3", "1/3", 0.3216], ["Al", "3k", 0.4903, 0.5097, 0.5], ["Sn", "1a", 0, 0, 0]], "relaxed_in": "r²SCAN", "starting_structure": "a calculated one from the Open Quantum Materials Database"}, "values": {"sites": {"Ba1": {"Vzz_1e21_V_per_m2": 0.5, "asymmetry": 0.0, "isotope": "137Ba", "quadrupole_coupling_size_MHz": 2.88, "highest_NQR_line_MHz": 1.44}, "Ba2": {"Vzz_1e21_V_per_m2": -4.1, "asymmetry": 0.0, "isotope": "137Ba", "quadrupole_coupling_size_MHz": 23.4, "highest_NQR_line_MHz": 11.7}, "Sr": {"Vzz_1e21_V_per_m2": -1.6, "asymmetry": 0.0, "isotope": "87Sr", "quadrupole_coupling_size_MHz": 11.8, "highest_NQR_line_MHz": 1.96}, "Al1": {"Vzz_1e21_V_per_m2": -0.76, "asymmetry": 0.0, "Vzz_axis": "along c", "isotope": "27Al", "quadrupole_coupling_size_MHz": 2.69, "highest_NQR_line_MHz": 0.808}, "Al2": {"Vzz_1e21_V_per_m2": -1.26, "asymmetry": 0.43, "Vzz_axis": "along c", "isotope": "27Al", "quadrupole_coupling_size_MHz": 4.46, "highest_NQR_line_MHz": 1.29}, "Sn": {"Vzz_1e21_V_per_m2": null}}}, "ground_state": {"method": "r²SCAN", "program": "dft", "energy_above_hull_meV_per_atom": 0, "magnetic_order": "none"}, "notes_on_the_results": {"notes": ["In 10²¹ V/m², Vzz comes out as −0.16 (asymmetry 0.00) at Sn. That isn't given as a value, since it changes much with the k-points.", "At Al1, a coarser mesh of k-points changes the gradient by 10%.", "At Al2, a coarser mesh of k-points changes the gradient by 5%.", "By Löwdin's projections, Al1's p orbital along the axis of Vzz holds 0.82 electrons, and the two across it 0.72 each on average; Al2's p orbital along the axis of Vzz holds 0.77 electrons, and the two across it 0.70 each on average. These counts move charge from anions to cations, so they compare only between sites with like neighbours, and to about 0.03 electron. In our tests an imbalance of under 0.2 electron followed the gradient poorly.", "At Ba1, Ba2 and Sr, a coarser mesh of k-points may change the gradient by up to a quarter, or by 0.04 × 10²¹ V/m² where it is small."]}, "run_times": {"this_property": ["r²SCAN single point with electric field gradients (11 atoms, 726 k-points): 13 s on 16 vCPUs (AMD EPYC).", "r²SCAN single point with electric field gradients (11 atoms, 320 k-points): 25 s on 4 vCPUs (AMD EPYC).", "r²SCAN single point (11 atoms, 320 k-points): 32 s on 4 vCPUs (AMD EPYC).", "Together these used 7.3 vCPU-minutes."]}}